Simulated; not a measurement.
{"formula": "FeCo7", "space_group": "P4/mmm", "property": "magnetocrystalline anisotropy and orbital moments", "method": {"name": "r²SCAN with spin–orbit coupling, in the projected form, by second variation, summed by tetrahedra", "program": "dft", "known_error": "On 20 ferromagnetic metals in our tests, given their measured structures and orders, it had the measured easy direction for 16 and the anisotropy constant within a factor of two for 10, but another order can reverse its sign. r²SCAN has no unique form for spins that can tilt. On 60 random magnets with small cells, in the DFT code but with smearing, older PAW data and coarser k-meshes, the spin–orbit part in its multicollinear form, which we trust less, differed from the projected form's by a median of 21%, and had the other sign for 6. In the projected form, second variation came within 10% of self-consistent runs for 56 of the 58 of those that had both."}, "notes": ["The anisotropy is for 0 K, and includes the dipolar energy. We haven't tested the orbital moments against measurements.", "An element's sites are numbered as they come in the structure.", "The remaining notes are on the crystal's structure and ground state.", "r²SCAN puts the magnetic metals Cr, Fe and Co too low in energy beside many of their compounds, so one that has been made can seem unstable, most of all where that element is among its competing phases.", "r²SCAN can give a metal moments that are too large, or that the real one lacks, and can choose the wrong order."], "caution": "Some of these results are doubtful; see the notes after them.", "values": {"anisotropy_constant_MJ_per_m3": -0.048, "anisotropy_energy_meV_per_magnetic_atom": -0.0033, "easy_plane_at_right_angles_to": "c", "direction_is_clear_of_the_k_point_error": false, "spin_magnetisation_T": 2.14, "orbital_moments_μB": {"spins along c": {"Fe": 0.052, "Co1": 0.068, "Co2": 0.078, "Co3": 0.064, "Co4": 0.071}, "spins along a": {"Fe": 0.051, "Co1": 0.069, "Co2": 0.078, "Co3": 0.066, "Co4": 0.071}}}, "structure": {"cell": {"a": 2.805, "c": 11.254}, "sites": [["Fe", "1a", 0, 0, 0], ["Co", "1b", 0, 0, 0.5], ["Co", "2g", 0, 0, 0.2531], ["Co", "2h", 0.5, 0.5, 0.1261], ["Co", "2h", 0.5, 0.5, 0.3756]], "relaxed_in": "r²SCAN", "starting_structure": "a calculated one from the Alexandria database"}, "ground_state": {"method": "r²SCAN", "program": "dft", "energy_above_hull_meV_per_atom": 1, "magnetic_order": "ferromagnetic"}, "notes_on_the_results": {"notes": ["Spin–orbit coupling is added to the collinear state by second variation. In r²SCAN the spin moments within atomic spheres are Fe 3.00, Co1 2.03, Co2 2.05, Co3 1.97, Co4 2.06 μB. The magnetic atoms are taken to be those of Fe, Co1, Co2, Co3 and Co4.", "The spins come out lying in the plane at right angles to c. Along c they cost 0.0033 meV per magnetic atom more, so K = −0.048 MJ/m³, to within about 0.029 from the k-points and how they are summed. K is too near its error, so which direction is easier isn't settled.", "In meV per magnetic atom, the energy along a less that along c is made of −0.0060 from spin–orbit coupling in second variation with smearing, +0.0040 from removing the smearing and −0.0012 from the dipolar fields between the atoms (without a sample's shape). Half the change in each element's spin–orbit energy is Fe −0.0003, Co −0.0058. That splits what two elements cause together equally between them, and would add up to the first part if second order were exact. The shares leave out what removing the smearing adds, so they are at best a rough guide to which element causes the anisotropy.", "Orbital moments are means over a site's atoms, projected on orthogonalised (Löwdin) atomic orbitals, in second variation, and positive where parallel to the atom's spin.", "The anisotropy field 2|K|/M would be 0.056 T, but no field, magnetic hardness or energy product is given as a value, since K's sign isn't settled.", "The dipolar part is summed over the spin density of the run without spin–orbit coupling. It leaves out each atom's field on itself, taking an atom to be all the points that lie nearest to it.", "In its projected form, r²SCAN sees the spin density only along the direction that is being tested, so a tilt of the spins away from that direction has no exchange field.", "The finest k-mesh has 5,408 points. The directions' energies are summed on it by tetrahedra, which have no smearing but converge more slowly with the k-mesh. The density, the spin and orbital moments and the elements' shares have a Gaussian smearing of 0.1 eV. The PAW data and the cutoff, of 561 eV, are the defaults of the DFT code."]}, "run_times": {"this_property": ["r²SCAN single point (8 atoms, 676 k-points, spin-polarised): 49 s on 4 vCPUs (Intel Xeon).", "NumPy and SciPy, dipolar sum over the spin density: 6 s on 4 vCPUs (Intel Xeon).", "r²SCAN single point with force-theorem magnetic anisotropy, continued from the converged state (8 atoms, 676 k-points, 5,408-point k-mesh for the non-self-consistent bands, spin-polarised): 6.7 min on 4 vCPUs (Intel Xeon).", "Together these used 31 vCPU-minutes."]}}